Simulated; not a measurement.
{"formula": "UTa2O8", "space_group": "C2/m", "property": "band gap", "method": {"name": "HSE06, without phonons or spin–orbit coupling, but for the values that name the coupling", "program": "dft", "known_error": ""}, "notes": ["The change that spin–orbit coupling makes to the gap is from HSE06 made self-consistent with it.", "Coordinates of k are in the reciprocal axes of the conventional cell."], "structure": {"cell": {"a": 8.693, "b": 6.138, "c": 5.148, "beta": 101.67}, "sites": [["U", "2a", 0, 0, 0], ["Ta", "4i", 0.3283, 0, 0.5348], ["O", "4i", 0.1456, 0, 0.7857], ["O", "4i", 0.4437, 0, 0.2613], ["O", "8j", 0.1594, 0.2029, 0.3026]], "relaxed_in": "r²SCAN", "starting_structure": "a calculated one from the Alexandria database"}, "values": {"band_gap_eV": 4.02, "gap_type": "indirect", "valence_top_at": "Γ", "conduction_bottom_at": "zone-boundary point k = (1, 0, −0.5)", "least_direct_gap_eV": 4.06, "least_direct_gap_at": "Γ", "band_gap_with_spin_orbit_eV": 3.81, "least_direct_gap_with_spin_orbit_eV": 3.86}, "ground_state": {"method": "r²SCAN", "program": "dft", "energy_above_hull_meV_per_atom": 28, "band_gap_eV": 2.42, "band_gap_with_spin_orbit_eV": 2.2, "magnetic_order": "none"}, "notes_on_the_results": {"notes": ["A uranyl group also absorbs light from about 2.5 eV (Skrodzki et al., 2018, Sci. Rep. 8, 11629), by an excitation within the group, which a band gap leaves out."]}, "run_times": {"this_property": ["HSE06 single point with band energies, 2 runs (11 atoms): 13 s (36 k-points, bands at 2 k-points) and 1.7 min (72 k-points, bands at 6 k-points) on 16 vCPUs.", "HSE06+SOC single point with band energies (11 atoms, 36 k-points, bands at 2 k-points): 65 s on 16 vCPUs (AMD EPYC).", "Together these used 48 vCPU-minutes."]}}